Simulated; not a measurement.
{"material": "MgSe₀.₈₇₅Te₀.₁₂₅/InAs on InAs(110)", "family": "junctions between semiconductors of different families", "design": {"substrate": "InAs", "face": "110", "first": "MgSe0.875Te0.125", "second": "InAs"}, "junction": "MgSe₀.₈₇₅Te₀.₁₂₅/InAs on InAs(110)", "substrate": "InAs", "face": "110", "method": "VASP. Each layer is strained to the substrate's lattice and relaxed in r²SCAN+rVV10. Its band edges are HSE06's, plus the shift that spin–orbit coupling gives the valence edge in r²SCAN. A superlattice of the two, relaxed in r²SCAN, lines them up. An alloy's conduction edge is the centre of its lowest unfolded valley. Its valence edge comes from the centre of its cell's three top levels, split again by the standard three-band formula, with its parents' calculated splitting under this strain and the cell's own strength of spin–orbit coupling.", "check_against_measurements": {"summary": "Against 14 measured junctions between families, the barrier for holes missed by 0.38 eV on average and by up to 0.75. Ten have germanium or its tin alloy as one side, six of them from one laboratory, and all ten steps came out too large in size. Only two join a III–V to a II–VI, and both came out about 0.2 eV too small. The other two, with silicon and copper chloride, came out 0.6 eV too small, and silicon-rich layers were left out of these rules after that was seen. Ten were measured on (001), where the offset depends on the interface's make-up, and all were calculated on (110). Barriers for electrons missed by 0.34 on average, their changes were no better than predicting none, and the gaps weren't scored.", "properties": {"barrier for holes": {"bar": "missed, with values 0.38 eV off on average against a bar of 0.34, though its error in a change is 0.17 where predicting no change has 0.49", "least_change_taken_as_resolved": "0.65 eV"}}, "failed": {"barrier for electrons": "an error in a change of 0.34 eV, against a bar of 0.17 and 0.33 for predicting no change"}}, "limits": "The atoms are at rest and the interfaces abrupt. Each layer is taken as coherent and uniform, whether or not it could be grown so. This method's gaps are mostly too small, by up to about 0.3 eV in cubic III–V compounds, 0.5 in cubic II–VI ones and 0.9 in ZnO, so it can close a narrow gap that is really open. Real interfaces between families mix and dope each other, which is left out. Against the centre of the top levels in cells of 256 atoms, in r²SCAN without spin–orbit coupling, an alloy's valence edge was mostly within 0.04 eV, but up to 0.12 too low in alloys of very unlike anions, whose highest, partly localised level lay up to 0.18 above it. The small cell also mixes the valleys, so the conduction edge can lie 0.3 eV above the cell's lowest level, and is then uncertain by about 0.1.", "definition": "A barrier is the step in energy that a carrier meets in passing from the first layer into the second, as the mean of the superlattice's two interfaces. For electrons it is the second layer's conduction edge less the first's, and for holes the first layer's valence edge less the second's.", "barriers_eV": {"HSE06": {"electrons": -1.256, "holes": -1.411}, "HSE06 with spin–orbit coupling": {"electrons": -1.256, "holes": -1.392}}, "alignment_as_calculated": "of type I, with both carriers in the second layer", "first_layer": {"material": "MgSe0.875Te0.125", "cell": "one special quasirandom structure of 32 atoms", "unstrained_a_by_Vegards_law_A": 5.999, "mean_strain_in_plane_percent": 1.45, "strain_along_growth_axis_percent": -1.33, "mean_tensile_stress_in_plane_GPa": 1.2, "mean_bond_lengths_A": {"Mg–Se": 2.593, "Mg–Te": 2.751}, "band_gap_eV": {"HSE06": 3.075, "HSE06 with spin–orbit coupling": 2.948}, "HSE06_valleys_above_conduction_edge_eV": {"Γ": [0.0], "X": [0.75, 0.76, 0.77], "Δ": [0.93, 0.94, 0.93], "L": [1.5, 1.5, 1.62, 1.62]}, "splitting_of_top_two_valence_bands_from_its_parents_under_this_strain_eV": 0.109, "small_cells_own_highest_level_above_the_valence_edge_eV": 0.047, "structure_before_relaxing": {"cell_A": [[8.607, 0.0, 0.0], [0.0, 12.172, 0.0], [0.0, 0.0, 8.411]], "symbols": ["Mg", "Se", "Mg", "Se", "Mg", "Se", "Mg", "Se", "Mg", "Se", "Mg", "Se", "Mg", "Se", "Mg", "Se", "Mg", "Se", "Mg", "Se", "Mg", "Te", "Mg", "Se", "Mg", "Se", "Mg", "Se", "Mg", "Se", "Mg", "Te"], "positions_A": [[0.0, 0.0, 1.051], [0.0, 1.522, 3.154], [2.152, 3.043, 3.154], [2.152, 4.564, 1.051], [0.0, 0.0, 5.257], [0.0, 1.522, 7.36], [2.152, 3.043, 7.36], [2.152, 4.564, 5.257], [0.0, 6.086, 1.051], [0.0, 7.608, 3.154], [2.152, 9.129, 3.154], [2.152, 10.65, 1.051], [0.0, 6.086, 5.257], [0.0, 7.608, 7.36], [2.152, 9.129, 7.36], [2.152, 10.65, 5.257], [4.303, 0.0, 1.051], [4.303, 1.522, 3.154], [6.455, 3.043, 3.154], [6.455, 4.564, 1.051], [4.303, 0.0, 5.257], [4.303, 1.522, 7.36], [6.455, 3.043, 7.36], [6.455, 4.564, 5.257], [4.303, 6.086, 1.051], [4.303, 7.608, 3.154], [6.455, 9.129, 3.154], [6.455, 10.65, 1.051], [4.303, 6.086, 5.257], [4.303, 7.608, 7.36], [6.455, 9.129, 7.36], [6.455, 10.65, 5.257]]}, "structure_after_relaxing": {"cell_A": [[8.607, 0.0, 0.0], [0.0, 12.172, 0.0], [0.0, 0.0, 8.371]], "symbols": ["Mg", "Se", "Mg", "Se", "Mg", "Se", "Mg", "Se", "Mg", "Se", "Mg", "Se", "Mg", "Se", "Mg", "Se", "Mg", "Se", "Mg", "Se", "Mg", "Te", "Mg", "Se", "Mg", "Se", "Mg", "Se", "Mg", "Se", "Mg", "Te"], "positions_A": [[0.006, -0.008, 1.038], [0.011, 1.573, 3.109], [2.14, 3.064, 3.148], [2.132, 4.608, 1.078], [0.113, 0.07, 5.207], [0.027, 1.557, 7.332], [2.057, 3.144, 7.345], [2.135, 4.617, 5.222], [0.017, 6.079, 1.041], [0.029, 7.586, 3.121], [2.14, 9.091, 3.148], [2.13, 10.633, 1.069], [-0.0, 6.09, 5.217], [0.009, 7.593, 7.33], [2.138, 9.099, 7.342], [2.133, 10.622, 5.228], [4.305, -0.111, 1.154], [4.29, 1.593, 3.105], [6.465, 3.06, 3.152], [6.481, 4.616, 1.072], [4.19, -0.0, 5.108], [4.307, 1.572, 7.349], [6.584, 3.13, 7.333], [6.467, 4.622, 5.221], [4.292, 6.03, 1.039], [4.278, 7.582, 3.112], [6.468, 8.979, 3.039], [6.479, 10.629, 1.063], [4.297, 6.081, 5.222], [4.262, 7.578, 7.34], [6.429, 8.998, 7.434], [6.472, 10.634, 5.222]]}}, "second_layer": {"material": "InAs", "cell": "four atoms", "unstrained_a_by_Vegards_law_A": 6.086, "mean_strain_in_plane_percent": 0.0, "strain_along_growth_axis_percent": -0.0, "mean_tensile_stress_in_plane_GPa": -0.0, "mean_bond_lengths_A": {"In–As": 2.635}, "band_gap_eV": {"HSE06": 0.407, "HSE06 with spin–orbit coupling": 0.3}, "HSE06_valleys_above_conduction_edge_eV": {"Γ": [-0.0], "L": [1.19, 1.19, 1.19, 1.19], "X": [1.74, 1.74, 1.74], "Δ": [1.8, 1.8, 1.8]}, "r2SCAN_splitting_of_top_two_valence_bands_eV": 0.0, "structure_before_relaxing": {"cell_A": [[4.303, 0.0, 0.0], [0.0, 6.086, 0.0], [0.0, 0.0, 4.303]], "symbols": ["In", "As", "In", "As"], "positions_A": [[0.0, 0.0, 1.076], [0.0, 1.522, 3.228], [2.152, 3.043, 3.228], [2.152, 4.564, 1.076]]}, "structure_after_relaxing": {"cell_A": [[4.303, 0.0, 0.0], [0.0, 6.086, 0.0], [0.0, 0.0, 4.303]], "symbols": ["In", "As", "In", "As"], "positions_A": [[0.0, 0.0, 1.076], [0.0, 1.522, 3.228], [2.152, 3.043, 3.228], [2.152, 4.564, 1.076]]}}, "superlattice_before_relaxing": {"cell_A": [[8.607, 0.0, 0.0], [0.0, 12.172, 0.0], [0.0, 0.0, 33.956]], "symbols": ["Mg", "Se", "Mg", "Se", "Mg", "Se", "Mg", "Se", "Mg", "Se", "Mg", "Se", "Mg", "Se", "Mg", "Se", "Mg", "Se", "Mg", "Se", "Mg", "Te", "Mg", "Se", "Mg", "Se", "Mg", "Se", "Mg", "Se", "Mg", "Te", "Mg", "Se", "Mg", "Se", "Mg", "Se", "Mg", "Se", "Mg", "Se", "Mg", "Se", "Mg", "Se", "Mg", "Se", "Mg", "Se", "Mg", "Se", "Mg", "Te", "Mg", "Se", "Mg", "Se", "Mg", "Se", "Mg", "Se", "Mg", "Te", "In", "As", "In", "As", "In", "As", "In", "As", "In", "As", "In", "As", "In", "As", "In", "As", "In", "As", "In", "As", "In", "As", "In", "As", "In", "As", "In", "As", "In", "As", "In", "As", "In", "As", "In", "As", "In", "As", "In", "As", "In", "As", "In", "As", "In", "As", "In", "As", "In", "As", "In", "As", "In", "As", "In", "As", "In", "As", "In", "As", "In", "As", "In", "As"], "positions_A": [[0.006, 12.164, 1.038], [0.011, 1.573, 3.109], [2.14, 3.064, 3.148], [2.132, 4.608, 1.078], [0.113, 0.07, 5.207], [0.027, 1.557, 7.332], [2.057, 3.144, 7.345], [2.135, 4.617, 5.222], [0.017, 6.079, 1.041], [0.029, 7.586, 3.121], [2.14, 9.091, 3.148], [2.13, 10.633, 1.069], [8.607, 6.09, 5.217], [0.009, 7.593, 7.33], [2.138, 9.099, 7.342], [2.133, 10.622, 5.228], [4.305, 12.061, 1.154], [4.29, 1.593, 3.105], [6.465, 3.06, 3.152], [6.481, 4.616, 1.072], [4.19, 12.172, 5.108], [4.307, 1.572, 7.349], [6.584, 3.13, 7.333], [6.467, 4.622, 5.221], [4.292, 6.03, 1.039], [4.278, 7.582, 3.112], [6.468, 8.979, 3.039], [6.479, 10.629, 1.063], [4.297, 6.081, 5.222], [4.262, 7.578, 7.34], [6.429, 8.998, 7.434], [6.472, 10.634, 5.222], [0.006, 12.164, 9.409], [0.011, 1.573, 11.48], [2.14, 3.064, 11.519], [2.132, 4.608, 9.449], [0.113, 0.07, 13.579], [0.027, 1.557, 15.703], [2.057, 3.144, 15.716], [2.135, 4.617, 13.594], [0.017, 6.079, 9.412], [0.029, 7.586, 11.492], [2.14, 9.091, 11.519], [2.13, 10.633, 9.44], [8.607, 6.09, 13.588], [0.009, 7.593, 15.701], [2.138, 9.099, 15.713], [2.133, 10.622, 13.6], [4.305, 12.061, 9.526], [4.29, 1.593, 11.476], [6.465, 3.06, 11.523], [6.481, 4.616, 9.443], [4.19, 12.172, 13.479], [4.307, 1.572, 15.72], [6.584, 3.13, 15.704], [6.467, 4.622, 13.592], [4.292, 6.03, 9.41], [4.278, 7.582, 11.483], [6.468, 8.979, 11.411], [6.479, 10.629, 9.434], [4.297, 6.081, 13.593], [4.262, 7.578, 15.712], [6.429, 8.998, 15.806], [6.472, 10.634, 13.594], [8.607, 0.0, 17.818], [8.607, 1.522, 19.97], [2.152, 3.043, 19.97], [2.152, 4.564, 17.818], [8.607, 0.0, 22.122], [8.607, 1.522, 24.274], [2.152, 3.043, 24.274], [2.152, 4.564, 22.122], [8.607, 0.0, 26.425], [8.607, 1.522, 28.577], [2.152, 3.043, 28.577], [2.152, 4.564, 26.425], [8.607, 0.0, 30.729], [8.607, 1.522, 32.88], [2.152, 3.043, 32.88], [2.152, 4.564, 30.729], [8.607, 6.086, 17.818], [8.607, 7.608, 19.97], [2.152, 9.129, 19.97], [2.152, 10.65, 17.818], [8.607, 6.086, 22.122], [8.607, 7.608, 24.274], [2.152, 9.129, 24.274], [2.152, 10.65, 22.122], [8.607, 6.086, 26.425], [8.607, 7.608, 28.577], [2.152, 9.129, 28.577], [2.152, 10.65, 26.425], [8.607, 6.086, 30.729], [8.607, 7.608, 32.88], [2.152, 9.129, 32.88], [2.152, 10.65, 30.729], [4.303, 0.0, 17.818], [4.303, 1.522, 19.97], [6.455, 3.043, 19.97], [6.455, 4.564, 17.818], [4.303, 0.0, 22.122], [4.303, 1.522, 24.274], [6.455, 3.043, 24.274], [6.455, 4.564, 22.122], [4.303, 0.0, 26.425], [4.303, 1.522, 28.577], [6.455, 3.043, 28.577], [6.455, 4.564, 26.425], [4.303, 0.0, 30.729], [4.303, 1.522, 32.88], [6.455, 3.043, 32.88], [6.455, 4.564, 30.729], [4.303, 6.086, 17.818], [4.303, 7.608, 19.97], [6.455, 9.129, 19.97], [6.455, 10.65, 17.818], [4.303, 6.086, 22.122], [4.303, 7.608, 24.274], [6.455, 9.129, 24.274], [6.455, 10.65, 22.122], [4.303, 6.086, 26.425], [4.303, 7.608, 28.577], [6.455, 9.129, 28.577], [6.455, 10.65, 26.425], [4.303, 6.086, 30.729], [4.303, 7.608, 32.88], [6.455, 9.129, 32.88], [6.455, 10.65, 30.729]]}, "superlattice_after_relaxing": {"cell_A": [[8.607, 0.0, 0.0], [0.0, 12.172, 0.0], [0.0, 0.0, 33.956]], "symbols": ["Mg", "Se", "Mg", "Se", "Mg", "Se", "Mg", "Se", "Mg", "Se", "Mg", "Se", "Mg", "Se", "Mg", "Se", "Mg", "Se", "Mg", "Se", "Mg", "Te", "Mg", "Se", "Mg", "Se", "Mg", "Se", "Mg", "Se", "Mg", "Te", "Mg", "Se", "Mg", "Se", "Mg", "Se", "Mg", "Se", "Mg", "Se", "Mg", "Se", "Mg", "Se", "Mg", "Se", "Mg", "Se", "Mg", "Se", "Mg", "Te", "Mg", "Se", "Mg", "Se", "Mg", "Se", "Mg", "Se", "Mg", "Te", "In", "As", "In", "As", "In", "As", "In", "As", "In", "As", "In", "As", "In", "As", "In", "As", "In", "As", "In", "As", "In", "As", "In", "As", "In", "As", "In", "As", "In", "As", "In", "As", "In", "As", "In", "As", "In", "As", "In", "As", "In", "As", "In", "As", "In", "As", "In", "As", "In", "As", "In", "As", "In", "As", "In", "As", "In", "As", "In", "As", "In", "As", "In", "As"], "positions_A": [[0.004, 12.113, 1.109], [0.022, 1.526, 3.163], [2.151, 2.998, 3.134], [2.154, 4.541, 1.065], [0.114, 0.02, 5.245], [0.017, 1.508, 7.351], [2.044, 3.098, 7.312], [2.134, 4.569, 5.196], [0.005, 5.993, 1.053], [0.024, 7.526, 3.115], [2.145, 9.014, 3.128], [2.154, 10.632, 1.105], [8.608, 6.047, 5.214], [0.024, 7.537, 7.33], [2.154, 9.046, 7.315], [2.124, 10.557, 5.205], [4.303, 12.11, 1.061], [4.286, 1.529, 3.096], [6.459, 2.961, 3.164], [6.453, 4.535, 1.099], [4.187, 12.089, 5.087], [4.294, 1.513, 7.317], [6.569, 3.078, 7.306], [6.475, 4.567, 5.202], [4.299, 6.004, 1.07], [4.279, 7.524, 3.149], [6.458, 8.911, 2.983], [6.456, 10.633, 1.052], [4.305, 6.012, 5.242], [4.282, 7.533, 7.336], [6.455, 8.953, 7.397], [6.482, 10.572, 5.173], [0.004, 12.092, 9.41], [0.015, 1.509, 11.464], [2.146, 2.992, 11.455], [2.136, 4.559, 9.413], [0.112, 0.009, 13.562], [0.02, 1.524, 15.659], [2.028, 3.14, 15.661], [2.133, 4.56, 13.516], [0.012, 6.015, 9.412], [0.021, 7.537, 11.474], [2.141, 9.019, 11.459], [2.132, 10.577, 9.404], [8.607, 6.028, 13.558], [0.024, 7.55, 15.668], [2.151, 9.068, 15.652], [2.124, 10.561, 13.528], [4.305, 11.997, 9.494], [4.287, 1.513, 11.458], [6.46, 2.969, 11.467], [6.472, 4.557, 9.415], [4.185, 12.083, 13.459], [4.29, 1.561, 15.661], [6.584, 3.109, 15.637], [6.473, 4.56, 13.511], [4.293, 5.988, 9.401], [4.28, 7.526, 11.473], [6.461, 8.928, 11.378], [6.479, 10.572, 9.403], [4.302, 5.995, 13.565], [4.277, 7.546, 15.651], [6.452, 8.957, 15.795], [6.476, 10.575, 13.566], [8.611, -0.04, 17.904], [8.603, 1.596, 19.962], [2.151, 3.123, 19.951], [2.132, 4.6, 17.78], [8.607, 0.077, 22.129], [8.607, 1.593, 24.288], [2.151, 3.117, 24.293], [2.154, 4.621, 22.128], [8.607, 0.072, 26.446], [8.608, 1.59, 28.605], [2.15, 3.119, 28.602], [2.15, 4.637, 26.447], [8.608, 0.096, 30.784], [8.605, 1.514, 32.996], [2.15, 2.997, 32.798], [2.151, 4.647, 30.755], [8.611, 6.097, 17.964], [8.603, 7.708, 20.022], [2.149, 9.223, 19.961], [2.142, 10.62, 17.738], [8.607, 6.143, 22.144], [8.607, 7.673, 24.293], [2.151, 9.2, 24.286], [2.155, 10.725, 22.132], [8.607, 6.159, 26.45], [8.608, 7.674, 28.606], [2.151, 9.201, 28.606], [2.151, 10.717, 26.447], [8.608, 6.182, 30.782], [8.603, 7.613, 32.983], [2.152, 9.097, 32.815], [2.152, 10.733, 30.759], [4.3, -0.086, 17.98], [4.305, 1.594, 19.997], [6.454, 3.134, 19.932], [6.473, 4.603, 17.747], [4.301, 0.087, 22.158], [4.302, 1.598, 24.31], [6.455, 3.117, 24.288], [6.452, 4.622, 22.12], [4.302, 0.068, 26.454], [4.302, 1.594, 28.603], [6.456, 3.119, 28.605], [6.456, 4.636, 26.446], [4.302, 0.096, 30.771], [4.305, 1.519, 32.972], [6.457, 3.007, 32.812], [6.456, 4.648, 30.76], [4.297, 6.059, 17.918], [4.306, 7.696, 19.977], [6.457, 9.235, 19.997], [6.464, 10.623, 17.78], [4.302, 6.156, 22.123], [4.302, 7.673, 24.284], [6.455, 9.196, 24.297], [6.451, 10.732, 22.159], [4.303, 6.158, 26.445], [4.303, 7.673, 28.605], [6.456, 9.197, 28.596], [6.456, 10.72, 26.447], [4.303, 6.182, 30.784], [4.308, 7.613, 32.988], [6.456, 9.105, 32.779], [6.455, 10.739, 30.734]]}, "run_times": ["r²SCAN+rVV10 relaxation of a strained layer in VASP, 2 runs (4 to 32 atoms): 54 to 3,203 s each on 16 vCPUs (AMD EPYC).", "r²SCAN and HSE06 levels of a strained layer in VASP, 2 runs (4 to 32 atoms): 94 to 1,469 s each on 16 vCPUs (AMD EPYC).", "r²SCAN levels of a strained layer, without and with spin–orbit coupling, in VASP, 2 runs (4 to 32 atoms): 46 to 785 s each on 16 vCPUs (AMD EPYC, Intel Xeon).", "r²SCAN relaxation of the superlattice in VASP (128 atoms): 4,088 s on 60 vCPUs (AMD EPYC)."]}